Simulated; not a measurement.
{"material": "amorphous SiO₂/largely crystalline HfO₂ with an oxide layer of 75% Sc and 25% Zr", "family": "dipole layers between amorphous silica and largely crystalline hafnia", "design": {"dopant": "Sc", "codopant": "Zr", "share": 25}, "added_cations_1e14_per_cm2": {"Sc": 5.44, "Zr": 1.81}, "method": "Learned potentials made this structure. NEP89 quenched the two films, and PET-MAD relaxed them, and then, with every mass set to 25 u, melted the middle of the stack at 5000 K, held it at 3200 K for 4.5 ps, cooled it to 1400 K in 9 ps and then to 100 K, and relaxed it. r²SCAN at 500 eV (PAW, Γ point, dipole correction) then relaxed it for up to 12 steps, towards 0.12 eV/Å. Atoms tagged 0 stayed where the potentials put them, and those tagged 2 moved as one body. The undoped stacks' and crystalline oxides' values were calculated beforehand in the DFT code, with the same PAW files. A threshold shift is the vacuum step of a blank, which is the same stack with a layer of HfO₂, less this stack's.", "check_against_measurements": "This method missed its check: for six elements, differences between mean shifts were 0.32 V off, where 0.25 was allowed and predicting no change gives 0.44. That supports a large change's direction, and not its size. The other quantities are unchecked. Measured with Sc alone, in other stacks: −0.05 V for a whole film of its oxide, with fixed charge taken out (Adachi et al., ECS Transactions 11(4), 157, 2007). No measured shift was compared for Zr.", "limits": "There is no silicon channel, gate metal or fixed charge, and the layer was put at the interface by hand. The potentials have no explicit long-range electrostatics. PET-MAD's energies favour large dipoles more than r²SCAN's do, so it probably exaggerates differences between layers. The slab's free faces can set its gap. The melt's height is fixed by an assumed volume for each oxide, which the added thickness mostly repeats.", "note": "This is one small glass. Its step scatters from glass to glass by 0.6 to 1.2 V, depending on the layer, so only the mean of many is a prediction. A state's shares are as the DFT code divides it among the atoms, and another division would give other shares.", "zero_of_the_shifts": "The blank only adds HfO₂ to HfO₂, which should shift nothing, yet its vacuum step lies 0.26 ± 0.05 V from that of the stack with no layer, for an unknown cause. So the zero of these shifts is unsure by about that much, and those from the blank were mostly more negative than the measured ones. This layer's mean shift is negative from the blank and positive from the stack with no layer, so the calculation doesn't show which way it moves a threshold.", "threshold_shift_of_all_cells_V": {"mean": -0.124, "standard_error": 0.065, "cells": 127, "mean_from_the_stack_with_no_layer": 0.14}, "r2SCAN": {"vacuum_step_hafnia_less_silica_eV": -1.633, "slab_gap_eV": 3.901, "highest_filled_state_shares": {"Si": 0.0, "O": 0.95, "Hf": 0.03, "Sc": 0.02, "Zr": 0.0}, "lowest_empty_state_shares": {"Si": 0.0, "O": 0.41, "Hf": 0.59, "Sc": 0.0, "Zr": 0.0}, "threshold_shift_V": -0.199, "largest_force_left_eV_per_angstrom": 0.096, "dopants": {"Sc": {"effective_coordination_number": 4.64, "oxygen_bond_angstrom": 2.077, "share_of_its_oxygens_on_Si": 0.38, "share_of_its_oxygens_on_Hf": 0.52}, "Zr": {"effective_coordination_number": 4.94, "oxygen_bond_angstrom": 2.06, "share_of_its_oxygens_on_Si": 0.5, "share_of_its_oxygens_on_Hf": 0.4}}, "Si_O_Si_bridges": 42, "oxygens_on_one_Si": 12, "O_O_bonds": 0}, "structure_from_the_learned_potentials": {"cell_angstrom": [10.5, 10.5, 29.0], "elements": "Si O O O O Si O Si O O O O O O O O Si O O O O Si Si O Si Si Si Si O O O O O O O O O Si O O O Si Si O O O Si O Si Si Si Si O O Si O O O O O O O Si Si O O Si Si O Si O O Hf O O O Hf O O Hf O Hf Hf Hf O O O Hf Hf Hf O O O O O O O O O O O Hf O Hf Hf O O O Hf Hf O Hf O Hf O O O O O Hf Hf O O O O O Hf O O O O Hf Hf O Hf O O O O O O O Hf Hf Sc O Zr O O O Sc O O Sc Sc Sc O Sc Zr O O O O O O", "tags": "111110011001101000000000011101110111111111001001100110110110101100000001212111111121211212121212122122221121111111212222212221112212211122221222111111111111111111111", "positions_angstrom": [[1.453, 9.786, 11.548], [3.958, 4.297, 13.44], [7.909, 9.479, 12.846], [1.844, 8.287, 11.142], [4.11, 0.056, 10.5], [8.188, 0.898, 6.932], [1.486, 5.811, 5.284], [4.055, 0.525, 12.025], [10.227, 6.991, 11.713], [5.612, 6.841, 7.28], [10.018, 4.666, 8.543], [8.154, 3.297, 10.18], [8.278, 6.788, 13.785], [2.063, 1.444, 7.904], [8.843, 9.088, 10.396], [3.98, 1.221, 5.955], [5.26, 0.381, 6.526], [0.76, 6.857, 7.599], [5.217, 0.581, 8.126], [10.128, 4.132, 6.036], [8.543, 2.496, 7.259], [6.962, 6.324, 8.079], [1.515, 7.2, 6.193], [6.756, 0.891, 6.12], [4.861, 9.972, 9.234], [1.299, 6.763, 11.274], [9.33, 2.256, 10.682], [8.964, 2.477, 15.984], [9.312, 0.175, 5.958], [5.347, 6.094, 15.126], [8.092, 5.443, 11.65], [2.249, 6.064, 12.333], [3.102, 7.544, 6.406], [0.001, 9.951, 12.231], [4.246, 2.107, 12.052], [2.556, 0.005, 12.568], [6.268, 9.409, 9.845], [10.309, 3.491, 13.481], [1.58, 0.066, 10.153], [10.305, 1.707, 9.452], [6.644, 5.457, 9.432], [5.064, 3.34, 12.714], [1.259, 4.335, 5.997], [4.125, 8.691, 8.541], [1.409, 5.886, 9.9], [7.865, 5.227, 7.213], [2.407, 1.551, 6.273], [9.662, 3.263, 17.245], [9.208, 6.102, 12.59], [0.943, 5.465, 8.42], [9.067, 4.085, 7.292], [7.741, 9.155, 9.226], [4.567, 4.947, 18.567], [0.387, 9.993, 7.823], [8.94, 9.992, 11.742], [9.054, 3.259, 14.522], [1.448, 0.438, 5.577], [5.88, 4.053, 11.492], [2.58, 5.833, 15.373], [7.754, 7.709, 8.511], [8.534, 0.995, 11.308], [8.077, 10.421, 8.278], [7.188, 4.536, 10.663], [8.554, 7.197, 15.366], [0.643, 8.482, 5.64], [5.111, 9.277, 6.201], [0.287, 9.986, 6.199], [4.492, 8.036, 7.084], [2.027, 2.975, 5.54], [0.948, 0.635, 8.824], [1.867, 4.512, 7.5], [10.102, 7.699, 15.48], [8.544, 9.53, 22.178], [9.84, 0.422, 18.357], [4.664, 9.523, 23.664], [8.657, 9.57, 20.169], [0.496, 0.977, 19.825], [5.222, 7.474, 12.782], [6.119, 9.909, 19.262], [1.626, 7.571, 15.971], [7.592, 0.175, 17.255], [4.525, 7.274, 19.537], [0.71, 0.768, 23.275], [2.169, 9.272, 18.394], [7.429, 0.781, 21.895], [8.912, 6.212, 19.878], [7.606, 8.543, 15.569], [5.961, 0.776, 23.288], [7.435, 6.369, 18.406], [3.301, 6.014, 22.184], [0.686, 5.346, 18.844], [1.855, 9.516, 23.702], [7.515, 4.362, 18.738], [4.664, 6.018, 23.666], [0.918, 2.919, 19.594], [1.856, 6.013, 23.703], [0.913, 9.403, 20.011], [7.109, 6.03, 23.716], [1.859, 2.515, 23.702], [3.735, 2.737, 20.009], [4.714, 4.274, 21.701], [0.712, 7.767, 23.279], [4.71, 0.771, 21.703], [0.711, 4.266, 23.278], [2.382, 4.29, 19.049], [4.996, 3.781, 16.146], [4.667, 2.526, 23.658], [6.188, 2.042, 19.462], [7.787, 0.672, 19.211], [9.875, 8.048, 19.522], [3.612, 1.594, 15.05], [4.472, 0.812, 19.386], [3.094, 6.057, 20.143], [9.686, 4.05, 19.076], [9.957, 0.78, 21.691], [2.595, 3.992, 17.15], [9.961, 7.775, 21.696], [4.714, 7.766, 21.706], [9.914, 9.53, 23.649], [5.96, 4.276, 23.291], [8.547, 6.03, 22.184], [2.041, 9.609, 16.338], [7.432, 7.778, 21.898], [7.11, 2.527, 23.71], [7.106, 9.527, 23.708], [4.815, 0.53, 17.409], [5.755, 4.032, 19.812], [3.699, 9.224, 19.83], [2.183, 0.766, 21.887], [9.915, 6.024, 23.657], [2.693, 8.155, 14.352], [8.545, 2.53, 22.18], [3.3, 9.517, 22.185], [0.493, 8.232, 17.806], [6.14, 9.338, 17.205], [8.393, 8.129, 18.071], [9.958, 4.278, 21.695], [2.187, 7.765, 21.894], [7.431, 4.283, 21.9], [2.183, 4.266, 21.889], [8.868, 2.29, 20.048], [9.917, 2.526, 23.651], [5.962, 7.773, 23.293], [3.299, 2.518, 22.18], [2.774, 3.444, 15.151], [6.168, 6.186, 20.06], [3.728, 6.415, 13.618], [10.211, 5.104, 13.338], [10.133, 2.902, 11.952], [5.169, 9.438, 15.422], [4.159, 5.629, 16.695], [7.346, 2.674, 16.215], [5.022, 10.302, 13.081], [9.404, 9.824, 16.668], [6.663, 4.458, 15.195], [3.304, 10.117, 14.799], [1.162, 3.049, 14.176], [5.438, 1.896, 15.873], [6.273, 8.781, 13.724], [9.542, 0.985, 15.708], [3.086, 7.453, 17.661], [6.11, 2.935, 13.887], [2.367, 0.732, 18.864], [8.0, 5.967, 16.308], [5.71, 7.396, 17.8]]}, "structure_after_r2SCAN": {"cell_angstrom": [10.5, 10.5, 29.0], "elements": "Si O O O O Si O Si O O O O O O O O Si O O O O Si Si O Si Si Si Si O O O O O O O O O Si O O O Si Si O O O Si O Si Si Si Si O O Si O O O O O O O Si Si O O Si Si O Si O O Hf O O O Hf O O Hf O Hf Hf Hf O O O Hf Hf Hf O O O O O O O O O O O Hf O Hf Hf O O O Hf Hf O Hf O Hf O O O O O Hf Hf O O O O O Hf O O O O Hf Hf O Hf O O O O O O O Hf Hf Sc O Zr O O O Sc O O Sc Sc Sc O Sc Zr O O O O O O", "tags": "111110011001101000000000011101110111111111001001100110110110101100000001212111111121211212121212122122221121111111212222212221112212211122221222111111111111111111111", "positions_angstrom": [[1.516, 9.711, 11.539], [4.142, 3.996, 13.388], [8.009, 9.4, 12.867], [1.966, 8.22, 11.152], [4.044, -0.058, 10.489], [8.188, 0.898, 6.932], [1.486, 5.811, 5.284], [4.152, 0.296, 12.041], [10.394, 6.858, 11.696], [5.612, 6.841, 7.28], [10.018, 4.666, 8.543], [8.186, 3.21, 10.116], [8.453, 6.665, 13.694], [2.063, 1.444, 7.904], [8.867, 9.049, 10.385], [3.98, 1.221, 5.955], [5.26, 0.381, 6.526], [0.76, 6.857, 7.599], [5.217, 0.581, 8.126], [10.128, 4.132, 6.036], [8.543, 2.496, 7.259], [6.962, 6.324, 8.079], [1.515, 7.2, 6.193], [6.756, 0.891, 6.12], [4.861, 9.972, 9.234], [1.466, 6.68, 11.251], [9.368, 2.198, 10.64], [9.247, 2.122, 15.872], [9.312, 0.175, 5.958], [5.661, 5.752, 14.997], [8.236, 5.33, 11.57], [2.439, 5.915, 12.247], [3.102, 7.544, 6.406], [0.068, 9.827, 12.244], [4.504, 1.844, 12.036], [2.624, -0.118, 12.588], [6.28, 9.428, 9.847], [10.496, 3.331, 13.393], [1.539, 0.027, 10.161], [10.307, 1.696, 9.387], [6.682, 5.438, 9.432], [5.285, 3.109, 12.646], [1.259, 4.335, 5.997], [4.125, 8.691, 8.541], [1.516, 5.845, 9.861], [7.865, 5.227, 7.213], [2.407, 1.551, 6.273], [9.986, 2.858, 17.132], [9.363, 5.947, 12.515], [0.943, 5.465, 8.42], [9.067, 4.085, 7.292], [7.749, 9.155, 9.227], [4.955, 4.506, 18.418], [0.387, 9.993, 7.823], [9.014, 9.925, 11.744], [9.288, 2.989, 14.454], [1.448, 0.438, 5.577], [5.979, 3.955, 11.442], [2.881, 5.467, 15.29], [7.754, 7.709, 8.511], [8.621, 0.937, 11.324], [8.077, 10.421, 8.278], [7.264, 4.473, 10.605], [8.814, 6.899, 15.293], [0.643, 8.482, 5.64], [5.111, 9.277, 6.201], [0.287, 9.986, 6.199], [4.492, 8.036, 7.084], [2.027, 2.975, 5.54], [0.948, 0.635, 8.824], [1.867, 4.512, 7.5], [10.363, 7.411, 15.405], [8.975, 9.039, 22.054], [10.279, -0.043, 18.227], [5.095, 9.032, 23.54], [9.07, 9.089, 20.041], [0.914, 0.513, 19.704], [5.47, 7.146, 12.678], [6.503, 9.469, 19.149], [1.91, 7.168, 15.884], [7.993, -0.252, 17.193], [4.925, 6.815, 19.42], [1.141, 0.278, 23.151], [2.556, 8.801, 18.311], [7.86, 0.29, 21.77], [9.292, 5.711, 19.783], [7.853, 8.214, 15.54], [6.392, 0.285, 23.164], [7.812, 5.926, 18.289], [3.732, 5.523, 22.06], [1.057, 4.891, 18.77], [2.286, 9.025, 23.578], [7.89, 3.915, 18.596], [5.095, 5.527, 23.541], [1.308, 2.459, 19.469], [2.287, 5.522, 23.578], [1.303, 8.929, 19.901], [7.54, 5.539, 23.592], [2.29, 2.024, 23.577], [4.135, 2.288, 19.881], [5.145, 3.783, 21.576], [1.143, 7.276, 23.155], [5.141, 0.28, 21.579], [1.142, 3.775, 23.154], [2.754, 3.843, 18.943], [5.301, 3.422, 16.017], [5.098, 2.035, 23.533], [6.598, 1.587, 19.403], [8.183, 0.207, 19.14], [10.287, 7.54, 19.398], [3.864, 1.259, 14.964], [4.868, 0.372, 19.294], [3.505, 5.587, 20.024], [10.054, 3.602, 18.992], [10.388, 0.29, 21.567], [2.9, 3.592, 17.042], [10.392, 7.284, 21.571], [5.145, 7.275, 21.582], [10.345, 9.039, 23.525], [6.392, 3.785, 23.166], [8.978, 5.539, 22.06], [2.296, 9.211, 16.287], [7.863, 7.287, 21.774], [7.541, 2.036, 23.586], [7.538, 9.036, 23.583], [5.221, 0.19, 17.316], [6.138, 3.582, 19.669], [4.104, 8.765, 19.738], [2.614, 0.275, 21.763], [10.346, 5.533, 23.533], [2.986, 7.812, 14.284], [8.976, 2.039, 22.055], [3.731, 9.026, 22.061], [0.954, 7.632, 17.746], [6.489, 8.961, 17.101], [8.839, 7.629, 17.959], [10.39, 3.787, 21.57], [2.618, 7.274, 21.77], [7.862, 3.792, 21.775], [2.614, 3.775, 21.764], [9.287, 1.818, 19.935], [10.348, 2.035, 23.527], [6.394, 7.282, 23.168], [3.73, 2.027, 22.056], [3.0, 3.11, 15.055], [6.551, 5.712, 19.943], [3.975, 6.102, 13.499], [10.315, 4.946, 13.328], [10.244, 2.846, 11.848], [5.428, 9.109, 15.35], [4.499, 5.265, 16.574], [7.626, 2.252, 16.1], [5.082, 9.921, 13.011], [9.784, 9.505, 16.515], [6.979, 4.101, 15.101], [3.541, 9.768, 14.735], [1.38, 2.878, 14.009], [5.715, 1.541, 15.741], [6.482, 8.449, 13.669], [9.853, 0.655, 15.541], [3.512, 7.047, 17.538], [6.395, 2.69, 13.739], [2.768, 0.267, 18.77], [8.314, 5.599, 16.156], [6.12, 7.001, 17.709]]}, "run_times": ["melt and quench of 2 cells with the learned potential PET-MAD, 64 runs (165 atoms): 1,986 to 4,777 s each on 4 vCPUs (AMD EPYC, Intel Xeon).", "r²SCAN relaxation, 128 runs (165 atoms): 116 to 967 s each on 16 vCPUs (AMD EPYC, Intel Xeon).", "HSE06 single point, 4 runs (165 atoms): 430 to 681 s each on 16 vCPUs (AMD EPYC)."]}